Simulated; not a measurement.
{"formula": "Y3Au4Si4", "space_group": "Immm", "property": "electric field gradients and quadrupole couplings", "method": {"name": "r²SCAN", "program": "dft", "known_error": "These runs use's own PAW data, which differ from the ground state's."}, "notes": ["The gradients are for atoms at rest. Vzz is the tensor's principal value of largest size. A coupling is the size of eQVzz/h, for the isotope's tabulated quadrupole moment Q (Stone, IAEA, INDC(NDS)-0833, 2021). A site's number counts its element's sites in the structure's order.", "Spin–orbit coupling is left out, which can move the gradients at and beside Au. In our tests it moved some heavy elements' by next to nothing, and Bi's in Bi₂Se₃ by over half."], "caution": "Some of these results are doubtful; see the notes after them.", "structure": {"cell": {"a": 4.135, "b": 4.212, "c": 24.839}, "sites": [["Y", "2a", 0, 0, 0], ["Y", "4j", 0.5, 0, 0.3529], ["Au", "4i", 0, 0, 0.2523], ["Au", "4j", 0.5, 0, 0.094], ["Si", "4i", 0, 0, 0.4529], ["Si", "4j", 0.5, 0, 0.1903]], "relaxed_in": "r²SCAN", "starting_structure": "a calculated one from the Open Quantum Materials Database"}, "values": {"sites": {"Y1": {"Vzz_1e21_V_per_m2": 3.56, "asymmetry": 0.48}, "Y2": {"Vzz_1e21_V_per_m2": 1.31, "asymmetry": 0.42}, "Au1": {"Vzz_1e21_V_per_m2": -13.3, "asymmetry": 0.01, "Vzz_axis": "along c", "isotope": "197Au", "quadrupole_coupling_size_MHz": 176, "highest_NQR_line_MHz": 87.9}, "Au2": {"Vzz_1e21_V_per_m2": 22.0, "asymmetry": 0.17, "Vzz_axis": "along a", "isotope": "197Au", "quadrupole_coupling_size_MHz": 290, "highest_NQR_line_MHz": 146}, "Si1": {"Vzz_1e21_V_per_m2": -1.32, "asymmetry": 0.49}, "Si2": {"Vzz_1e21_V_per_m2": 0.77, "asymmetry": 0.02}}}, "ground_state": {"method": "r²SCAN", "program": "dft", "energy_above_hull_meV_per_atom": 0, "magnetic_order": "none"}, "notes_on_the_results": {"notes": ["By Löwdin's projections in the DFT code, Au1's d orbitals hold 9.58 electrons, and dxy + dx²−y² − (dxz + dyz)/2 − dz² is +0.05, with z along the axis of Vzz; Au2's d orbitals hold 9.50 electrons, and dxy + dx²−y² − (dxz + dyz)/2 − dz² is −0.09, with z along the axis of Vzz. These counts move charge from anions to cations, so they compare only between sites with like neighbours, and to about 0.03 electron. A positive imbalance makes Vzz more positive, but uneven p orbitals, which aren't counted, often outweigh it.", "The gradient at Au1 and Au2 is less sure than the known error says. Those of linear gold(I) were 11 to 38% too small, and those of square-planar gold(III) up to 1.9 mm/s off, most of all where the measured one is near zero.", "At Y1, Y2, Si1 and Si2, a coarser mesh of k-points may change the gradient by up to a quarter, or by 0.04 × 10²¹ V/m² where it is small."]}, "run_times": {"this_property": ["r²SCAN single point with electric field gradients (11 atoms, 880 k-points): 1.7 min on 4 vCPUs (Intel Xeon).", "r²SCAN single point with electric field gradients on a coarser k-mesh as a check (11 atoms, 400 k-points): 1.8 min on 4 vCPUs (Intel Xeon).", "r²SCAN single point (11 atoms, 400 k-points): 32 s on 4 vCPUs (AMD EPYC).", "Together these used 16 vCPU-minutes."]}}